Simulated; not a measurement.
{"formula": "Li2TmScSe4", "space_group": "P2/m", "property": "relaxed structure and formation energy", "method": {"name": "r²SCAN", "program": "our DFT code", "known_error": "On compounds of trivalent lanthanides with 4f in the core in our tests, it missed measured volumes by 1.5% and five formation enthalpies by 0.1 eV per atom on average. Its competing phases and elements may have used any of our builds. Put on one zero, their energies agreed within 0.13 meV per atom in nine of ten, but about one magnetic run in fifty ended in another state."}, "notes": ["A learned potential took the relaxation's first steps, and DFT finished it. No distortion of lower symmetry was looked for, except any that an order of spins or orbitals brings, so the crystal may be unstable against one.", "The hull is built from a list of measured and predicted phases of these elements, in the same method. Most of those were relaxed by a learned potential and then loosely by DFT, which in a few left the potential's cell as it was.", "A label such as Li1 counts that element's sites, in the structure's order.", "The formation energy is relative to bcc Li, hcp Tm (taken without spin, though weak 5d moments would lower that metal by about 25 meV per atom in r²SCAN with 4f frozen), hcp Sc (ferromagnetic in r²SCAN, unlike the real metal; the moments lower that metal by about 40 meV per Sc atom) and trigonal Se.", "Our list of phases has no other structure of this formula, so none was compared.", "Tm is calculated as trivalent, with its 4f electrons held in the core, so their moment and levels are left out. Its PAW file is pslibrary's, regenerated with an added f projector that was set by agreement with VASP.", "Holding 4f in the core leaves false steps in formation energy from one lanthanide to the next. The energy above the hull mostly cancels these steps. A frozen 4f shell overstates the lanthanides' contraction. In our r²SCAN tests against measured cells, insulators' volumes were typically 2% too large with Pr or Nd and 1 to 2% too small with Dy to Tm, against 0.5% too large with Y, La or Lu. Tm's empty 4f level may really lie below the conduction band, and narrow the gap.", "The gap in r²SCAN is typically 20 to 30% too narrow, by our tests."], "values": {"formation_energy_eV_per_atom": -1.89, "energy_above_hull_meV_per_atom": 5, "band_gap_eV": 1.71, "gap_is_direct": true, "least_direct_gap_eV": 1.71, "density_g_per_cm3": 5.24, "volume_Å3_per_atom": 21.54, "magnetic_order_without_4f_moments": "none", "dimensions_of_bonding": 3, "is_polar": false, "nearest_neighbours_Å": {"Sc–Se": 2.73, "Li–Se": 2.77, "Tm–Se": 2.79}, "neighbours": {"Li1": "6 Se (4 at 2.83 and 2 at 2.84 Å) [LiSe₆ octahedron]", "Li2": "6 Se at 2.77 Å [LiSe₆ octahedron]", "Tm": "6 Se (4 at 2.79 and 2 at 2.80 Å) [TmSe₆ octahedron]", "Sc": "6 Se at 2.73 Å [ScSe₆ octahedron]", "Se1": "1 Sc at 2.73 Å, 3 Li (2 at 2.77 and 1 at 2.84 Å) and 2 Tm at 2.79 Å", "Se2": "2 Sc at 2.73 Å, 3 Li (1 at 2.77 and 2 at 2.83 Å) and 1 Tm at 2.80 Å"}, "shortest_distances_of_other_pairs_Å": {"Li–Li": 3.93, "Tm–Sc": 3.93, "Tm–Tm": 3.93, "Sc–Sc": 3.93, "Li–Tm": 3.94, "Li–Sc": 3.94}, "lowest_mixture_of_other_formulas": [{"formula": "LiScSe2", "space_group": "R-3m", "share_of_atoms": 0.5, "formation_energy_eV_per_atom": -1.831, "structure_is_by_analogy": true}, {"formula": "LiTmSe2", "space_group": "R-3m", "share_of_atoms": 0.5, "formation_energy_eV_per_atom": -1.961, "structure_is_by_analogy": true}], "energy_above_that_mixture_meV_per_atom": 5}, "structure": {"cell": {"a": 6.811, "b": 3.933, "c": 6.822, "beta": 109.43}, "sites": [["Li", "1a", 0, 0, 0], ["Li", "1e", 0.5, 0.5, 0], ["Tm", "1f", 0, 0.5, 0.5], ["Sc", "1g", 0.5, 0, 0.5], ["Se", "2m", 0.2566, 0, 0.7471], ["Se", "2n", 0.2599, 0.5, 0.2574]], "relaxed_in": "r²SCAN", "before_relaxation": {"source": "a calculated one from the Alexandria database", "space_group": "P2/m", "cell": {"a": 6.831, "b": 3.947, "c": 6.838, "beta": 109.43}, "sites": [["Li", "1a", 0, 0, 0], ["Li", "1e", 0.5, 0.5, 0], ["Tm", "1f", 0, 0.5, 0.5], ["Sc", "1g", 0.5, 0, 0.5], ["Se", "2m", 0.2577, 0, 0.7491], ["Se", "2n", 0.2599, 0.5, 0.2558]]}}, "notes_on_the_results": {"notes": ["Through its 6 Se, Li1 shares edges with 6 Li, 4 Tm and 2 Sc, and corners with 6 Sc. Through its 6 Se, Li2 shares edges with 6 Li, 2 Tm and 4 Sc, and corners with 6 Tm. Through its 6 Se, Tm shares edges with 6 Li, 2 Tm and 4 Sc, and corners with 6 Li. Through its 6 Se, Sc shares edges with 6 Li, 4 Tm and 2 Sc, and corners with 6 Li.", "No moments survive from a start with parallel spins.", "The band gap is direct, at Γ."]}, "run_times": {"relaxation_and_ground_state": ["The learned potential PET-OMat, first guess at the structure, which DFT may not use (8 atoms): 5 s on 4 vCPUs (Intel Xeon).", "Our DFT code, r²SCAN single point, 2 runs (8 atoms): 7 s (54 k-points, spin-polarised) and 8 s (240 k-points) on 4 vCPUs (AMD EPYC).", "Our DFT code, r²SCAN relaxation (8 atoms, 54 k-points, 6 steps): 7 s on 4 vCPUs (AMD EPYC).", "Our DFT code, r²SCAN single point with band energies, 2 runs (8 atoms, 54 k-points): 5 s (bands at 22 k-points) and 10 s (bands at 115 k-points) on 4 vCPUs (AMD EPYC).", "Together these used 2.8 vCPU-minutes."]}}